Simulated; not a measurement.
{"formula": "Cu2HfTe2Se", "space_group": "C2/m", "property": "point defect", "of": {"defect": "Fe on Hf's site"}, "method": {"name": "DD-RSH-CAM supercell at one k-point, with the atoms held where r²SCAN left them after a search in PBEsol, and corrected for its size", "program": "VASP 6.6.1, with our DFT code for the band gap and the permittivities, and pydefect 0.10.1 for the correction", "known_error": "Only four levels of V to Ni in semiconductors were checked, which were 0.5 eV from measured ones on average and up to 1.2."}, "notes": ["Charges from +2 to −4 were calculated, in a supercell of 48 atoms whose images lie 10.8 Å apart. There, at one mean-value k-point, away from Γ, VASP relaxed 40 defect structures with PBEsol, and then, with r²SCAN, the best at each charge that the defect held. A relaxation stops, often at its first step in the second functional, once it is predicted to gain under 4 meV more in the first or 8 meV in the second, and that gain is counted. One that runs out of steps may have up to 50 meV left. The size correction (after Kumagai and Oba) uses a static permittivity of 11 to 20 by axis.", "Where Fe has a partly filled d or f shell, its levels are less sure, since its structures and spins come from semilocal functionals, and a hybrid too can misplace such a shell.", "Only the nearest neighbours are listed, so longer bonds may be left out.", "The remaining notes are on the crystal's structure and ground state.", "r²SCAN puts Cu's and Ag's filled d levels too high, so such a compound's gap is typically 0.6 to 1.1 eV too narrow, and can close."], "caution": "Some of these results are doubtful; see the notes after them.", "values": {"host_band_gap_eV": 0.99, "stable_charges": [0, -1, -2], "further_charges_may_be_stable": true, "transition_levels": [{"charges": "0/-1", "above_valence_band_eV": null, "below_conduction_band_eV": null}, {"charges": "-1/-2", "above_valence_band_eV": 0.17, "below_conduction_band_eV": 0.82}]}, "structure": {"cell": {"a": 19.885, "b": 4.021, "c": 7.238, "beta": 98.39}, "sites": [["Cu", "4i", 0.0451, 0, 0.1569], ["Cu", "4i", 0.287, 0, 0.5761], ["Hf", "4i", 0.3579, 0, 0.9488], ["Te", "4i", 0.2498, 0, 0.2166], ["Te", "4i", 0.419, 0, 0.6294], ["Se", "4i", 0.083, 0, 0.854]], "relaxed_in": "r²SCAN", "starting_structure": "a calculated one from the Open Quantum Materials Database"}, "ground_state": {"method": "r²SCAN", "program": "our DFT code", "energy_above_hull_meV_per_atom": 14, "magnetic_order": "none"}, "notes_on_the_results": {"notes": ["VASP then ran DD-RSH-CAM on four of the defect's structures and on the perfect cell, with the atoms held. Those are the states that were stable in r²SCAN or might become so, with any other spin that lay lowest in PBEsol but that neither of the two could hold, and the hybrid hasn't tested any other charge. The valence-band top is the perfect cell's highest level, moved by r²SCAN's step from its k-point to the true top, and the gap of 1.0 eV is DD-RSH-CAM's by our DFT code. These values leave out spin–orbit coupling, which narrows the ground state's gap by 0.09 eV. DD-RSH-CAM's share of exact exchange falls from 100% at short range to 9% at long range, which is the inverse of the crystal's electronic permittivity, and is half way between at 0.4 Å. Where a band edge is made of d levels whose shell isn't full, DD-RSH-CAM's gap can be far too wide: by 1 to 3 eV in the monoxides from MnO to NiO (Liu et al., 2020, J. Phys.: Condens. Matter 32, 015502). In our tests it is 0.7 eV too wide in TiO₂, whose shell is empty, and in LiCoO₂, whose cobalt has no moment, it is 6.5 eV where HSE06 gives 4.2. In our tests DD-RSH-CAM gives Cu₂O its measured gap, but makes those of CuCl, CuBr and CuI 0.5 to 0.8 eV too wide.", "As the Fermi level rises through the gap, the defect's charge goes from 0 to −1, then −2. (0/−1) isn't settled: at a charge of 0, a further hole may well be held like the one before it, but this method can't show by how much. (−1/−2) lies 0.17 eV above the valence-band top and 0.82 eV below the conduction-band bottom. It isn't known whether the defect can turn positive.", "Counting from the valence-band top, the study from r²SCAN's energies, in HSE06's gap of 0.9 eV, has (0/−1) not settled; (−1/−2) at 0.78 eV. That puts (−1/−2) 0.10 eV below HSE06's conduction-band bottom.", "At a charge of −2, with four unpaired electrons and 96% of the atoms' spin on one Fe, it has 2 Se at 2.60 Å, 4 Te at 2.65 to 3.19 Å and 3 Cu at 2.74 to 2.91 Å, where Hf had 2 Se at 2.64 Å, 4 Te at 2.76 to 3.10 Å and 3 Cu at 2.86 to 2.96 Å. At a charge of −1, with five unpaired electrons and 85% of the atoms' spin on one Fe, it has 2 Se at 2.55 Å, 4 Te at 2.61 to 3.24 Å and 3 Cu at 2.74 to 2.87 Å, where Hf had 2 Se at 2.64 Å, 4 Te at 2.76 to 3.10 Å and 3 Cu at 2.86 to 2.96 Å.", "In DD-RSH-CAM some of the charge is in a band at a charge of +2 and 0, so those are left out.", "At a charge of −2, DD-RSH-CAM leaves a force of 0.8 eV/Å, net of any in the perfect cell, on an atom, so that state might gain up to some tenths of an eV by relaxing.", "These further numbers aren't settled. A state at a charge of 0 isn't counted, since some of the charge is in a band. If it is counted, then by DD-RSH-CAM's own states, at +2, 0, −1 and −2, (0/−1) lies 0.01 eV above the valence-band top. The energy of so spread a hole depends on the cell. At its one k-point, the perfect crystal's highest filled level lies 0.33 eV below the valence-band top, and the hole gains up to 0.16 eV by exchange with itself."]}, "run_times": {"this_property": ["Our DFT code, r²SCAN DFPT permittivity and Born charges with their ground state (12 atoms, 135 k-points, 375-point k-mesh for the density and further k-points of its own for the field's response): 5.2 min on 16 vCPUs (Intel Xeon).", "Our DFT code, RPA@r²SCAN dielectric matrix at one q-point with its ground state (12 atoms, 4 k-points, 1,194 empty bands, 150 eV screening cutoff): 44 s on 16 vCPUs (AMD EPYC).", "Our DFT code, DD-RSH-CAM single point, 2 runs (12 atoms, 64 k-points): 3.2 to 3.8 min each on 16 vCPUs (AMD EPYC).", "Our DFT code, DD-RSH-CAM's screened stand-in single point with band energies (12 atoms, 64 k-points, bands at 4 k-points): 5.2 min on 16 vCPUs (AMD EPYC).", "Our DFT code, r²SCAN single point (12 atoms, 36 k-points): 14 s on 4 vCPUs (AMD EPYC).", "Our DFT code, HSE06 single point with band energies (12 atoms, 64 k-points, bands at 4 k-points): 6.8 min on 16 vCPUs (AMD EPYC).", "Our DFT code, HSE06 single point (12 atoms, 64 k-points): 3.2 min on 16 vCPUs (AMD EPYC).", "Our DFT code, r²SCAN single point with band energies (12 atoms, 80 k-points, bands at 4 k-points): 19 s on 4 vCPUs (AMD EPYC).", "Our DFT code, r²SCAN DFPT Γ-point phonons, permittivity and Born charges with their ground state (12 atoms, 135 k-points, 375-point k-mesh for the density and further k-points of its own for the field's response): 5.8 min on 16 vCPUs (AMD EPYC).", "pydefect, finite-size charge corrections, 44 runs: 2 to 7 s each on 4 vCPUs, summing to 1.8 min.", "Its runs, timed or not, include those on the perfect crystal, and the semilocal search for the defect's structures."]}}